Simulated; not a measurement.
{"property": "hyperfine couplings of a paramagnetic defect, as ESR and ENDOR would see them", "host": "monoclinic ZrO₂", "formula": "ZrO2", "defect": "Al on a site of Zr next to Al on a site of Zr", "symbol": "Al_Zr–Al_Zr", "charge": -1, "spin_S": "1/2", "method": "Every coupling is calculated by DFT, and not measured, in the plane-wave PAW program VASP 6.6.1 (a patched build), with the tensors as in Szász, Hornos, Marsman and Gali (Phys. Rev. B 88, 075202). Each is under its method's name: the screened hybrid HSE06; DD-PBE0, an unscreened hybrid with a share of 1/ε∞ = 0.206 of exact exchange (with ε∞ from r²SCAN in our DFT code); the meta-GGA r²SCAN; or the GGA PBEsol. With less exact exchange a trapped carrier tends to spread further. The cell has 144 sites, on r²SCAN's lattice from our DFT code, with the Γ point alone, a cutoff of 400 eV and the PAW files Al_GW, O and Zr_sv_GW. The starting structure and the spin came from an earlier search over sites, shapes and spins, in r²SCAN and HSE06 in our DFT code. HSE06 relaxed it at that spin, aiming at forces under 0.05 eV/Å. Each method was then made self-consistent at that one structure and spin, from HSE06's orbitals. The contact term includes VASP's perturbative term for the core's polarisation at O, which VASP finds with a GGA's potential in every method. It leaves out the frozen core's polarisation at Al and Zr. The calculation is scalar-relativistic, with no spin–orbit coupling, and so has no g shift and no orbital term. It has no vibrations either. Nuclear spins, moments and abundances are from EasySpin's table, after Stone (IAEA INDC(NDS)-0658 and 0650).", "lab_check": "For nuclei other than transition-metal guests' own, the method passed its check against 73 measured couplings of 45 centres: HSE06's median error in a coupling's size was 7%, with 65 within 30%. DD-PBE0's was 7%, r²SCAN's 10% and PBEsol's 19%. HSE06's median error in 16 measured quadrupole couplings' sizes was 8%, and 58 of 71 centres had the point group of their source's model. Signs weren't checked, and many of the measured values were read from abstracts or from others' tables. Another 8 measured centres have no finished calculation.", "known_error": "In tests in HSE06 on a few centres, the largest coupling of the atom with the most spin changed by up to 7% in a cell twice as large (5 centres, in SiC, AlN, Si₃N₄ and HfO₂), by up to 3% with a higher cutoff and finer grids (9 centres), and by under 1% when relaxed further (10). In the first two of those tests, weaker couplings changed by up to 11% and 6%. All of those were at the Γ point. For five more centres in smaller cells of InGaZnO₄, In₂O₃ and ZnO, three of them at a mean-value point, the higher cutoff and finer grids changed none by over 4%. In narrower gaps the spin reaches further, and the errors are larger: for Se⁺ in Si, in PBEsol, 512 sites on a mesh changed the nearest Si's coupling by about 20%, and a weaker one by over a factor of two. Each PAW file was tested on a few small radicals or free ions, against all-electron X2C in PySCF in the same functional, with the coupling's operator by our own code. Each isotope below has VASP's error in a for the worst test with s-like spin, and for the worst with pure p or d spin, whose a comes from polarisation alone, where there was such a test. Those errors are percentages of the all-electron HSE06 value, and a positive one lies on the side away from zero. With p or d spin, much of r²SCAN's and PBEsol's difference from HSE06 in a is this error in the core's treatment, so b and the atoms' spins compare the functionals more fairly. The field gradients weren't tested in that way. Quadrupole couplings of B, Zn, Ga, Ge and In may be somewhat off. Searching 61 defects again, with three times the random moves, found a lower state at 7 of their 183 stable charges (4%).", "definitions": "Couplings are for H = S·A·I, with the state's whole spin S, and include the sign of the isotope's magnetic moment. The isotropic part a is the contact term. The axial part b is half of the dipolar principal value of largest size, so an axial tensor has a + 2b along its axis and a − b across it. At g = 2, 28.0 MHz splits a line by 1 mT. Vzz is the electric field gradient's principal value of largest size, and η is |Vxx − Vyy|/|Vzz|. In the methods other than HSE06, b and Vzz are from the principal values whose axes lie nearest to HSE06's. An atom's spin is the net spin, in electrons, of all the space that is nearer to it than to any other atom, so a vacancy's is shared among its neighbours. The parts by angular momentum are those within its PAW sphere, which misses much of a diffuse orbital and can take in some of a neighbour's. Places are in Å from the defect's middle. They and the axes are in the Cartesian frame of the primitive cell below. A small v is a vacancy.", "notes": ["In the search this charge was never the lowest, at any Fermi level in the gap, so it would be seen only out of equilibrium, as after light or irradiation.", "The quadrupole coupling of Al may be somewhat too small, through its PAW file.", "A small a of Zr is rough, and wasn't used in finding the point group. The couplings were calculated with VASP's fine grid doubled. "], "structure_in_HSE06": {"in_words": "One Al lies on a 7-fold site of Zr, with 5 O at 1.84 to 2.28 Å. One Al lies 0.36 Å from a 7-fold site of Zr, with 6 O at 1.88 to 2.01 Å. Those two atoms are 4.03 Å apart.", "atoms_as_element_x_y_z_spin": ["Al -0.23 1.20 1.60 -0.01", "Al 0.23 -1.20 -1.60 -0.01", "O -1.31 -0.21 2.11 0.00", "O 1.14 0.44 0.63 0.17", "O -1.69 2.18 0.97 0.01", "O 0.49 2.56 2.68 0.00", "O -1.37 -2.17 -1.70 0.01", "O -0.77 0.24 -0.81 0.77", "O -0.47 -0.41 -3.25 0.03", "O 0.97 -2.20 -0.06 0.00", "O 1.32 -2.54 -2.57 0.00", "O 1.74 0.01 -2.16 0.00", "O 1.01 0.06 3.14 0.00", "O 1.04 2.95 0.02 0.00"]}, "spin_on_all_atoms_by_element": {"HSE06": {"Al": -0.01, "O": 1.02, "Zr": -0.01}, "DD-PBE0": {"Al": -0.01, "O": 1.02, "Zr": -0.01}, "r²SCAN": {"Al": -0.01, "O": 1.02, "Zr": -0.01}, "PBEsol": {"Al": -0.01, "O": 1.01, "Zr": -0.01}}, "isotopes": {"²⁷Al": {"I": "5/2", "γ/2π_MHz/T": 11.103, "Q_barn": 0.1466, "natural_abundance_percent": 100.0, "tests_on_radicals": {"with s-like spin": {"all_electron_a_in_HSE06_MHz": 640, "VASP's_error_percent": {"HSE06": -1, "r²SCAN": -5, "PBEsol": 0}}, "with pure p spin": {"all_electron_a_in_HSE06_MHz": -118, "VASP's_error_percent": {"HSE06": 4, "r²SCAN": 11, "PBEsol": -4}}, "VASP's_error_in_b_in_HSE06_percent": 0}}, "¹⁷O": {"I": "5/2", "γ/2π_MHz/T": -5.774, "Q_barn": -0.0256, "natural_abundance_percent": 0.038, "tests_on_radicals": {"with s-like spin": {"all_electron_a_in_HSE06_MHz": -275, "VASP's_error_percent": {"HSE06": 3, "r²SCAN": 15, "PBEsol": 6}}, "with pure p spin": {"all_electron_a_in_HSE06_MHz": -58.8, "VASP's_error_percent": {"HSE06": 5, "r²SCAN": 69, "PBEsol": 19}}, "VASP's_error_in_b_in_HSE06_percent": 2}}, "⁹¹Zr": {"I": "5/2", "γ/2π_MHz/T": -3.975, "Q_barn": -0.176, "natural_abundance_percent": 11.22, "tests_on_radicals": {"with pure d spin": {"all_electron_a_in_HSE06_MHz": 241, "VASP's_error_percent": {"HSE06": 16, "r²SCAN": 58}}, "with s-like spin": {"all_electron_a_in_HSE06_MHz": -255, "VASP's_error_percent": {"HSE06": -12, "r²SCAN": -9, "PBEsol": -10}}, "VASP's_error_in_b_in_HSE06_percent": 0}}}, "about_the_shells": "No symmetry was imposed on the runs. The approximate point group has those of the crystal's operations that keep the nearby atoms within 0.07 Å (0.2 Å in a flexible network, if its bonds match), and the main spins and their couplings within 15%, in HSE06 or on a mesh if one was run. Spins and tensors are averaged over it, since the supercell and its k-point often have less symmetry than the defect. Where they split like nuclei by more than that, the group found is too low. A shell is the nuclei of one element that lie about as far from the defect's middle and whose principal values match within about 5% of the largest, by symmetry or by chance. Its values are their mean, and its place, neighbours and axis are those of one of them. Only the defect's own atoms, those with the most spin and the most strongly coupled are given, and none that lies nearly as close to the defect's image in the next cell. The values are for one frozen structure, whose spin can be gathered on fewer atoms than ESR finds. A real centre that hops or tunnels between like distortions shows their average, and one on another of the host's sites may differ.", "approximate_point_group": "C1", "shells": [{"nucleus": "²⁷Al", "count": 1, "role": "the defect's own", "place_Å": "0.23 -1.20 -1.60", "from_the_nearest_atom_with_the_most_spin_Å": 1.92, "neighbours": "6 O at 1.88 to 2.01 Å", "spin_on_each_atom": {"HSE06": -0.007, "DD-PBE0": -0.007, "r²SCAN": -0.007, "PBEsol": -0.006}, "spin_in_its_sphere_in_HSE06": {"s": -0.002, "p": -0.004, "d": -0.001}, "isotropic_a_MHz": {"HSE06": -21.1, "DD-PBE0": -20.5, "r²SCAN": -20.3, "PBEsol": -19.0}, "axial_b_MHz": {"HSE06": 1.07, "DD-PBE0": 1.05, "r²SCAN": 0.88, "PBEsol": 0.82}, "principal_values_in_HSE06_MHz": [-22.3, -22.0, -18.9], "axis_of_b_in_HSE06": "-0.61 0.72 0.32", "quadrupole_coupling_eQVzz/h_MHz": {"HSE06": 3.53, "DD-PBE0": 3.5, "r²SCAN": 3.3, "PBEsol": 3.38}, "η_in_HSE06": 0.23}, {"nucleus": "²⁷Al", "count": 1, "role": "the defect's own", "place_Å": "-0.23 1.20 1.60", "from_the_nearest_atom_with_the_most_spin_Å": 2.65, "neighbours": "4 O at 1.84 to 1.88 Å", "spin_on_each_atom": {"HSE06": -0.007, "DD-PBE0": -0.006, "r²SCAN": -0.006, "PBEsol": -0.004}, "spin_in_its_sphere_in_HSE06": {"s": -0.001, "p": -0.003, "d": -0.001}, "isotropic_a_MHz": {"HSE06": -11.9, "DD-PBE0": -11.8, "r²SCAN": -12.4, "PBEsol": -11.6}, "axial_b_MHz": {"HSE06": 0.35, "DD-PBE0": 0.37, "r²SCAN": 0.38, "PBEsol": 0.47}, "principal_values_in_HSE06_MHz": [-12.5, -12.1, -11.2], "axis_of_b_in_HSE06": "-0.10 0.50 0.86", "quadrupole_coupling_eQVzz/h_MHz": {"HSE06": 10.1, "DD-PBE0": 10.1, "r²SCAN": 9.76, "PBEsol": 9.89}, "η_in_HSE06": 0.22}, {"nucleus": "¹⁷O", "count": 1, "role": "the one with the most spin in HSE06", "place_Å": "-0.77 0.24 -0.81", "neighbours": "1 Al at 1.92 Å and 1 Zr at 2.22 Å", "spin_on_each_atom": {"HSE06": 0.771, "DD-PBE0": 0.749, "r²SCAN": 0.709, "PBEsol": 0.612}, "spin_in_its_sphere_in_HSE06": {"s": 0.013, "p": 0.633}, "isotropic_a_MHz": {"HSE06": -58.6, "DD-PBE0": -54.1, "r²SCAN": -98.9, "PBEsol": -35.9}, "core's_part_of_a_in_HSE06_MHz": 101, "axial_b_MHz": {"HSE06": -117, "DD-PBE0": -114, "r²SCAN": -109, "PBEsol": -91.6}, "principal_values_in_HSE06_MHz": [-293, 59.0, 57.8], "axis_of_b_in_HSE06": "0.61 0.30 0.73", "quadrupole_coupling_eQVzz/h_MHz": {"HSE06": -13.0, "DD-PBE0": -12.6, "r²SCAN": -11.7, "PBEsol": -9.56}, "η_in_HSE06": 0.46}, {"nucleus": "¹⁷O", "count": 1, "place_Å": "1.14 0.44 0.63", "from_the_nearest_atom_with_the_most_spin_Å": 2.4, "neighbours": "1 Al at 1.84 Å and 2 Zr at 2.19 to 2.23 Å", "spin_on_each_atom": {"HSE06": 0.173, "DD-PBE0": 0.186, "r²SCAN": 0.206, "PBEsol": 0.243}, "spin_in_its_sphere_in_HSE06": {"s": 0.006, "p": 0.152}, "isotropic_a_MHz": {"HSE06": -40.7, "DD-PBE0": -39.2, "r²SCAN": -49.3, "PBEsol": -30.7}, "core's_part_of_a_in_HSE06_MHz": 24.8, "axial_b_MHz": {"HSE06": -29.4, "DD-PBE0": -31.3, "r²SCAN": -33.9, "PBEsol": -37.9}, "principal_values_in_HSE06_MHz": [-99.4, -11.5, -11.1], "axis_of_b_in_HSE06": "0.75 0.17 0.64", "quadrupole_coupling_eQVzz/h_MHz": {"HSE06": -2.6, "DD-PBE0": -2.63, "r²SCAN": -2.66, "PBEsol": -2.76}, "η_in_HSE06": 0.57}, {"nucleus": "¹⁷O", "count": 1, "place_Å": "-0.47 -0.41 -3.25", "from_the_nearest_atom_with_the_most_spin_Å": 2.54, "neighbours": "1 Al at 1.96 Å and 2 Zr at 2.02 to 2.04 Å", "spin_on_each_atom": {"HSE06": 0.031, "DD-PBE0": 0.033, "r²SCAN": 0.039, "PBEsol": 0.049}, "spin_in_its_sphere_in_HSE06": {"s": 0.001, "p": 0.028}, "isotropic_a_MHz": {"HSE06": -6.33, "DD-PBE0": -5.97, "r²SCAN": -7.89, "PBEsol": -4.45}, "core's_part_of_a_in_HSE06_MHz": 4.63, "axial_b_MHz": {"HSE06": -5.85, "DD-PBE0": -6.08, "r²SCAN": -6.93, "PBEsol": -7.91}, "principal_values_in_HSE06_MHz": [-18.0, -0.54, -0.42], "axis_of_b_in_HSE06": "-0.28 0.34 0.90", "quadrupole_coupling_eQVzz/h_MHz": {"HSE06": -0.72, "DD-PBE0": -0.69, "r²SCAN": -0.6, "PBEsol": -0.57}, "η_in_HSE06": 0.41}, {"nucleus": "⁹¹Zr", "count": 1, "place_Å": "-2.52 1.59 -0.87", "from_the_nearest_atom_with_the_most_spin_Å": 2.22, "neighbours": "7 O at 2.03 to 2.33 Å", "spin_on_each_atom": {"HSE06": -0.006, "DD-PBE0": -0.006, "r²SCAN": -0.007, "PBEsol": -0.005}, "spin_in_its_sphere_in_HSE06": {"s": -0.001, "d": -0.006}, "isotropic_a_MHz": {"HSE06": -0.61, "DD-PBE0": -1.29, "r²SCAN": -0.43, "PBEsol": -2.23}, "axial_b_MHz": {"HSE06": -1.57, "DD-PBE0": -1.59, "r²SCAN": -1.52, "PBEsol": -1.55}, "principal_values_in_HSE06_MHz": [-3.74, 1.25, 0.68], "axis_of_b_in_HSE06": "0.74 -0.65 -0.16", "quadrupole_coupling_eQVzz/h_MHz": {"HSE06": 36.5, "DD-PBE0": 36.1, "r²SCAN": 34.7, "PBEsol": 33.2}, "η_in_HSE06": 0.37}, {"nucleus": "⁹¹Zr", "count": 1, "place_Å": "2.37 1.59 -0.84", "from_the_nearest_atom_with_the_most_spin_Å": 3.42, "neighbours": "7 O at 2.09 to 2.25 Å", "spin_on_each_atom": {"HSE06": -0.003, "DD-PBE0": -0.003, "r²SCAN": -0.003, "PBEsol": -0.002}, "spin_in_its_sphere_in_HSE06": {"s": -0.001, "d": -0.002}, "isotropic_a_MHz": {"HSE06": 2.56, "DD-PBE0": 2.61, "r²SCAN": 2.94, "PBEsol": 3.53}, "axial_b_MHz": {"HSE06": -0.11, "DD-PBE0": -0.12, "r²SCAN": -0.16, "PBEsol": -0.21}, "principal_values_in_HSE06_MHz": [2.77, 2.58, 2.34], "quadrupole_coupling_eQVzz/h_MHz": {"HSE06": 24.2, "DD-PBE0": 24.3, "r²SCAN": 24.1, "PBEsol": 24.6}, "η_in_HSE06": 0.99}, {"nucleus": "⁹¹Zr", "count": 1, "place_Å": "1.96 -1.29 1.68", "from_the_nearest_atom_with_the_most_spin_Å": 4.0, "neighbours": "7 O at 2.09 to 2.25 Å", "spin_on_each_atom": {"HSE06": 0.001, "DD-PBE0": 0.001, "r²SCAN": 0.001, "PBEsol": 0.002}, "isotropic_a_MHz": {"HSE06": -0.47, "DD-PBE0": -0.41, "r²SCAN": 0.12, "PBEsol": 0.76}, "axial_b_MHz": {"HSE06": -0.72, "DD-PBE0": -0.76, "r²SCAN": -0.81, "PBEsol": -0.91}, "principal_values_in_HSE06_MHz": [-1.91, 0.35, 0.16], "axis_of_b_in_HSE06": "0.00 0.88 -0.47", "quadrupole_coupling_eQVzz/h_MHz": {"HSE06": -36.5, "DD-PBE0": -36.5, "r²SCAN": -36.4, "PBEsol": -36.1}, "η_in_HSE06": 0.52}], "agreement_between_methods": {"about": "Each is against HSE06. The overlap is 1 − Σ|s − s′|/Σ(|s| + |s′|) over all atoms, and is 1 where their spins are the same. The counts and the mean are over the shells above that have a principal value of 5 MHz or more in HSE06, and the mean is of the changes' sizes, in the principal value whose axis lies nearest to that of HSE06's largest. DD-PBE0 has nearly HSE06's share of exact exchange in this host, so their agreement is little test.", "DD-PBE0": {"overlap_of_the_atoms'_spins": 0.98, "shells_with_the_same_sign_of_a": "5 of 5", "same_strongest_shell": true, "mean_change_in_the_largest_principal_value_percent": 2}, "r²SCAN": {"overlap_of_the_atoms'_spins": 0.94, "shells_with_the_same_sign_of_a": "5 of 5", "same_strongest_shell": true, "mean_change_in_the_largest_principal_value_percent": 11}, "PBEsol": {"overlap_of_the_atoms'_spins": 0.85, "shells_with_the_same_sign_of_a": "5 of 5", "same_strongest_shell": true, "mean_change_in_the_largest_principal_value_percent": 11}}, "host_crystal": {"space_group": "P2_1/c", "primitive_cell_Å": ["5.1534 0.0000 -0.0098", "0.0000 5.2249 0.0000", "-0.8617 0.0000 5.2606"], "supercell_matrix": [[-1, -2, -1], [1, -2, 1], [-2, 1, 1]], "nearest_image_Å": 12.5}, "run_times": ["a rough start in PBEsol or PBEsol+U, an HSE06 relaxation, and the couplings in HSE06 and then in the three other methods, in VASP (144 atoms): 11,070 s on 16 vCPUs (AMD EPYC)."]}